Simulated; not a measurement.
{"formula": "C6H6CdN8O4", "space_group": "C2/c", "property": "surface energy and band edges", "of": {"face": "(1 1 -1)", "termination": "H (out of N2H), with H at 0.57 Å, CO at 0.84 Å, 2 N (out of N2H) at 1.00 Å and CNH2 at 1.28 Å beneath it as cut"}, "method": {"name": "r²SCAN+rVV10 on a slab", "program": "dft"}, "notes": ["The cut isn't flat, but goes round some atoms.", "The cut breaks 2.4 Cd–O (2.30 Å) bonds per nm², for the two new faces together.", "The slab is bare and stoichiometric. A learned potential (PET-OMat) chose its cut and starting positions, from which r²SCAN+rVV10 relaxed it.", "The remaining notes are on the crystal's structure and ground state.", "The gap in r²SCAN+rVV10 is typically 20 to 30% too narrow, by our tests."], "caution": "Some of these results are doubtful; see the notes after them.", "structure": {"cell": {"a": 14.634, "b": 8.61, "c": 9.43, "beta": 117.33}, "sites": [["Cd", "4e", 0, 0.0374, 0.25], ["C", "8f", 0.0334, 0.2341, 0.5482], ["C", "8f", 0.0882, 0.3557, 0.6789], ["C", "8f", 0.2241, 0.106, 0.245], ["O", "8f", 0.0337, 0.1541, 0.9377], ["O", "8f", 0.0573, 0.2278, 0.4369], ["N", "8f", 0.1629, 0.4736, 0.055], ["N", "8f", 0.1747, 0.0231, 0.3056], ["N", "8f", 0.1757, 0.4241, 0.6702], ["N", "8f", 0.2469, 0.0576, 0.9297], ["H", "8f", 0.0332, 0.4481, 0.6629], ["H", "8f", 0.1138, 0.3044, 0.7967], ["H", "8f", 0.1898, 0.1795, 0.141]], "relaxed_in": "r²SCAN+rVV10", "starting_structure": "a measured one from the Crystallography Open Database", "slab": {"atoms": 100, "thickness_A": 12.6, "surface_cell": {"a": 8.49, "b": 9.88, "gamma": 92.3}}}, "values": {"surface_energy_J_per_m2": null, "ionisation_energy_eV": null, "electron_affinity_eV": null}, "ground_state": {"method": "r²SCAN+rVV10", "program": "dft", "energy_above_hull_meV_per_atom": 278, "magnetic_order": "none"}, "notes_on_the_results": {"notes": ["More than 3.5 Å below the face, neighbouring atoms move 0.7 Å against each other as the slab relaxes, so it may no longer be a piece of this crystal. So its figures are unreliable, and none is given as a value."], "on_the_method": {"known_error": "None applies, since it gives no value."}}, "run_times": {"this_property": ["The learned potential PET-OMat, first guess at the structure, which DFT may not use (50 atoms): 26 s on 4 vCPUs (AMD EPYC).", "The learned potential PET-OMat, screening and relaxations of candidate slabs, 4 runs: from 5.7 min (at most 128 atoms, 1 face) to 20 min (at most 200 atoms, 7 faces) on 16 vCPUs (AMD EPYC), summing to 39 min.", "r²SCAN+rVV10 relaxation in a fixed cell, 4 runs (4 k-points, cell with vacuum): from 59 s (150 atoms, 9 steps) to 2.1 min (100 atoms, 28 steps) on 16 vCPUs (AMD EPYC), summing to 5.7 min.", "r²SCAN+rVV10 single point, 8 runs: from 9 s (50 atoms, 36 k-points) to 42 s (150 atoms, 9 k-points, cell with vacuum) on 16 vCPUs (AMD EPYC), summing to 2.9 min.", "r²SCAN+rVV10 single point with band energies, 2 runs: 9 s (50 atoms, 16 k-points, bands at 1 k-point) and 82 s (150 atoms, 9 k-points, bands at 20 k-points, cell with vacuum) on 16 vCPUs (AMD EPYC).", "HSE06 single point with band energies (50 atoms, 16 k-points, bands at 4 k-points): 33 s on 16 vCPUs (AMD EPYC).", "HSE06 single point (100 atoms, 4 k-points, cell with vacuum): 78 s on 16 vCPUs (AMD EPYC).", "Together these used 14 vCPU-hours.", "These runs were for 3 cuts of its faces together."]}}